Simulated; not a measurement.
{"formula": "C12H9BrClN3O3", "space_group": "Cc", "property": "band gap", "method": {"name": "HSE06, without phonons or spin–orbit coupling, but for the values that name the coupling", "program": "dft", "known_error": ""}, "notes": ["Coordinates of k are in the reciprocal axes of the conventional cell."], "structure": {"cell": {"a": 8.317, "b": 23.512, "c": 7.231, "beta": 118.94}, "sites": [["C", "4a", 0, 0.0026, 0], ["C", "4a", 0.0217, 0.0622, 0.018], ["C", "4a", 0.0365, 0.3341, 0.7531], ["C", "4a", 0.1847, 0.313, 0.9343], ["C", "4a", 0.1839, 0.4878, 0.2314], ["C", "4a", 0.1971, 0.0904, 0.162], ["C", "4a", 0.2018, 0.4289, 0.2449], ["C", "4a", 0.2039, 0.1556, 0.1413], ["C", "4a", 0.3257, 0.2221, 0.5504], ["C", "4a", 0.3333, 0.4782, 0.8583], ["C", "4a", 0.368, 0.4046, 0.386], ["C", "4a", 0.4499, 0.2028, 0.4712], ["H", "4a", 0.0538, 0.4932, 0.6208], ["H", "4a", 0.0857, 0.4026, 0.1423], ["H", "4a", 0.111, 0.1762, 0.1872], ["H", "4a", 0.1611, 0.1678, 0.9783], ["H", "4a", 0.2339, 0.2551, 0.4465], ["H", "4a", 0.2404, 0.1878, 0.5571], ["H", "4a", 0.3234, 0.4323, 0.8475], ["H", "4a", 0.3779, 0.3586, 0.3935], ["H", "4a", 0.4077, 0.2397, 0.7078], ["O", "4a", 0.3339, 0.0659, 0.2911], ["O", "4a", 0.4113, 0.3359, 0.8577], ["O", "4a", 0.4853, 0.2933, 0.156], ["N", "4a", 0.1289, 0.2903, 0.0669], ["N", "4a", 0.3708, 0.314, 0.9858], ["N", "4a", 0.3875, 0.1761, 0.2783], ["Br", "4a", 0.0181, 0.3665, 0.5121], ["Cl", "4a", 0.1767, 0.0443, 0.6478]], "relaxed_in": "r²SCAN+rVV10", "starting_structure": "a measured one from the Crystallography Open Database"}, "values": {"band_gap_eV": 3.36, "gap_type": "direct", "valence_top_at": "Γ", "conduction_bottom_at": "Γ", "least_direct_gap_eV": 3.36, "band_gap_with_spin_orbit_eV": 3.36}, "ground_state": {"method": "r²SCAN+rVV10", "program": "dft", "energy_above_hull_meV_per_atom": 416, "band_gap_eV": 2.54, "magnetic_order": "none"}, "notes_on_the_results": {"notes": ["The valence bands are as high at a point near k = (0.47, 1, −0.4), to within 0.01 eV.", "Spin–orbit coupling doesn't change the gap in r²SCAN on this structure, and so is taken not to change HSE06's.", "The remaining notes are on the crystal's structure and ground state.", "Its volume ends 6% smaller than in the measured structure from which it began. The calculation leaves out thermal and zero-point expansion."]}, "run_times": {"this_property": ["HSE06 single point with band energies (58 atoms, 15 k-points, bands at 5 k-points): 97 s on 32 vCPUs (Intel Xeon).", "r²SCAN single point, 2 runs (58 atoms): 23 s (15 k-points) and 47 s (72 k-points) on 16 vCPUs (Intel Xeon).", "r²SCAN single point with band energies, 2 runs (58 atoms, 15 k-points): 10 s (bands at 6 k-points) and 51 s (bands at 62 k-points) on 16 vCPUs.", "r²SCAN+SOC single point with band energies (58 atoms, 15 k-points, with a search for the band edges over many further k-points): 3.1 min on 16 vCPUs (Intel Xeon).", "Together these used 2.3 vCPU-hours.", "Of these, the runs added for a study of the band edges with spin–orbit coupling (methods run: r²SCAN, r²SCAN+SOC) used 85 vCPU-minutes.", "A calculation may also rest on runs that weren't added for it."]}}